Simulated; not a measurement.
{"formula": "ZrTiSn", "space_group": "I4/mmm", "property": "orbital make-up of the electronic states", "method": {"name": "r²SCAN, with Löwdin's projections of the states", "program": "our DFT code", "known_error": "In our tests on 61 crystals, our DFT code and VASP agreed within 0.05 eV on a centre and 1 point on a share nine times in ten, but another choice of orbitals often changes a share by 10 to 60% of itself, and typically moves a centre by 0.1 eV, or by 0.3 for an early metal's d and 0.7 for a metal's p."}, "notes": ["Our DFT code projects the states on free atoms' orbitals, made orthogonal by Löwdin's method, and our own script averages over energy, so counts and shares are approximate.", "A shell's centre is the mean energy of the middle 80% of its filled states, over all its element's atoms, and its marks are the means around their 10% and 90% points. Its count includes its share of the bonds, so a formally empty shell has one too.", "Energies are from the Fermi level, and states are counted down to −17 eV. A shell may have gaps between its marks, so its centre is a mean and needn't be a level. Weight in a distant band can pull a mark far out, and the centre too.", "Densities of states are of both spins, and are converged to about 5%, except beside narrow peaks and in dips. Those at the Fermi level are averaged over about 0.1 eV, so beside a steep edge they take in its tail.", "The rest of the states lies in shells that aren't named, such as most elements' outer s, or in no orbital, as between the atoms. Most metals' empty p shells aren't projected on, so their neighbours' counts and shares take in part of that weight.", "These states are calculated without spin–orbit coupling, which would split Sn 5p.", "The remaining notes are on the crystal's structure and ground state.", "r²SCAN can give a metal moments that are too large, or that the real one lacks, and can choose the wrong order."], "caution": "The crystal's structure or ground state is in some doubt; see the notes after the results.", "structure": {"cell": {"a": 4.036, "c": 15.553}, "sites": [["Zr", "4e", 0, 0, 0.1774], ["Ti", "4c", 0, 0.5, 0], ["Sn", "4e", 0, 0, 0.3679]], "relaxed_in": "r²SCAN", "starting_structure": "a calculated one from the Alexandria database"}, "values": {"filled_shells": {"Zr 4d": {"electrons_per_atom": 3.1, "centre_eV": -1.57, "lower_mark_eV": -4.8, "upper_mark_eV": -0.3}, "Ti 3d": {"electrons_per_atom": 2.9, "centre_eV": -1.36, "lower_mark_eV": -3.4, "upper_mark_eV": -0.4}, "Sn 5s": {"electrons_per_atom": 1.3, "centre_eV": -7.97, "lower_mark_eV": -8.8, "upper_mark_eV": -5.9}, "Sn 5p": {"electrons_per_atom": 3.2, "centre_eV": -2.66, "lower_mark_eV": -4.3, "upper_mark_eV": -1.4}}, "states_at_the_fermi_level_per_eV_per_atom": 0.53, "mean_states_per_eV_per_atom_in_ranges_from_the_fermi_level": {"−1.5 to 0 eV": 0.87, "−0.3 to 0 eV": 0.61, "0 to 0.3 eV": 0.53, "0 to 1.5 eV": 0.7}, "shares_at_the_fermi_level_percent": {"Zr 4d": 48, "Ti 3d": 43, "Sn 5p": 5, "the rest": 4}, "states_at_the_fermi_level_per_eV_per_atom_of_its_element": {"Zr 4d": 0.75, "Ti 3d": 0.67, "Sn 5s": 0.003, "Sn 5p": 0.081}}, "ground_state": {"method": "r²SCAN", "program": "our DFT code", "energy_above_hull_meV_per_atom": 6, "magnetic_order": "antiferromagnetic"}, "notes_on_the_results": {"notes": ["Within 1.5 eV of the Fermi level the density of states, per eV and atom and averaged over about 0.1 eV, is highest (1.49) at −0.60 eV. It stays above half of that from −0.97 to −0.28 eV. Within 1.5 eV of the Fermi level it is lowest (0.35) at +0.50 eV.", "The remaining notes are on the crystal's structure and ground state.", "Another structure of this formula, one from Alexandria in space group P4/nmm, lies 5 meV per atom below the crystal."]}, "run_times": {"this_property": ["Our DFT code, r²SCAN single point with density of states (12 atoms, 243 k-points, 1,280-point k-mesh for the density of states, spin-polarised): 48 s on 16 vCPUs (Intel Xeon)."]}}